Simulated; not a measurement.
{"material": "amorphous C₅₇Si₃₂H₁₁ at 2.362 g/cm³", "nominal_atomic_percent": {"C": 57.0, "H": 11.0, "Si": 32.0}, "how_its_cells_were_made": "Learned potentials (NEPs) cooled 6 melts of about 109 atoms (starting temperature 3500 to 4000 K) at 7.7 to 33 K/ps, at the stated density. Of several coolings of each, the amorphous one of lowest energy was annealed by the learned potential PET-MAD. The amorphous ones were 4 from NEP89 and 2 from the NEP fitted to PBEsol. VASP, in r²SCAN+rVV10 without spin, then relaxed each glass's atoms at 0 K. Springs hindered gas molecules from forming while it was hot. The density is an input. So fast a quench leaves far more dangling bonds than a real film has, and the composition may really crystallise or unmix.", "cells": 6, "density": {"method": "It's an input.", "g_per_cm3": 2.36}, "pressure": {"method": "The static pressure at that density, in r²SCAN+rVV10 by our DFT code.", "known_error": "It was within 1.5 GPa of VASP's in 19 films. It depends on the quench, and isn't a prediction of a deposited film's stress.", "gpa": -1.8}, "thermal_conductivity": {"method": "Calculated by the harmonic theory of Allen and Feldman, in r²SCAN+rVV10 without spin, by our plane-wave PAW DFT code. That relaxed each cell's atoms again at its volume, to 0.003 eV/Å, and found its force constants by perturbation theory, at 500 eV and the k-point (¼, ¼, ¼). They were interpolated to 4×4×4 wavevectors, with the long-ranged forces of the Born charges. Those forces are left out in cells 2, 3, 4 and 6, where the filled and empty levels at that k-point, which may be a defect's, lie within 0.5 eV, and the levels there are smeared by 0.05 eV. A mode's diffusivity sums its couplings to the others by the heat flux, and we gave that sum's delta function a Gaussian's standard deviation of 1.8 to 1.9 meV, which is four spacings of the lower half of the modes. The modes have Bose–Einstein statistics, and the structure is frozen at every temperature. Anharmonicity, the long free paths of sound waves, any electrons' heat and a film's interfaces are left out.", "known_error": "It failed its check, and can read far too low. For 17 films of silicon nitride, silicon and carbon at room temperature, it gave a median 0.7 of the measured value, and 0.4 to 1.0 for eight in ten. It told them apart no better than one constant does. Hydrogenated silicon came out at a third of the measured value, and a bulk diamond-like carbon at under a tenth. Three carbon films read 0.8 to 1.5 at room temperature, and 0.4 to 0.9 at 100 K.", "numerical_tests": "In tests on ten networks' cells, more k-points moved the value at 300 K by 1% or less, and the Born charges' forces by up to 3%. Twice the atoms raised silicon's by 11%. VASP's force constants, with our own sum, agreed within about 1% in one cell.", "cautions": ["Some of these results are doubtful; see the notes after them."], "at_300_k_w_per_m_k": 0.998, "its_standard_error_over_the_cells": 0.02, "by_cell_at_300_k_w_per_m_k": {"1": 1.0, "2": 1.04, "3": 1.01, "4": 1.03, "5": 1.01, "6": 0.913}, "thermal_diffusivity_at_300_k_mm2_per_s": 0.532, "by_temperature_w_per_m_k": {"100 K": 0.413, "150 K": 0.643, "200 K": 0.806, "250 K": 0.919, "300 K": 0.998, "400 K": 1.1, "500 K": 1.15, "600 K": 1.18}, "notes_on_the_results": {"cautions": ["In every cell, halving or doubling the Gaussian changes the value at 100 K by 11 to 20%."]}}, "minimum_thermal_conductivity": {"method": "Cahill and Pohl's formula, for comparison, with the speeds of sound from Voigt's averages of VASP's r²SCAN+rVV10 elastic constants. For those a learned potential proposed how the ions follow a strain.", "known_error": "For 17 films, the value at 300 K was a median 0.75 of the measured one, and 0.55 to 1.5 for eight in ten. It told them apart no better than one constant does.", "longitudinal_and_transverse_speeds_km_per_s": [9.55, 5.75], "at_300_k_w_per_m_k": 1.6, "at_high_temperature_w_per_m_k": 2.3}, "thermodynamics": {"method": "Our harmonic sums over the same r²SCAN+rVV10 modes of our DFT code, at constant volume.", "known_error": "They weren't checked against measurements. They leave out anharmonicity, expansion, the glass transition and the configurational entropy.", "heat_capacity_j_per_g_k": {"100 K": 0.184, "150 K": 0.355, "200 K": 0.52, "250 K": 0.667, "300 K": 0.793, "400 K": 0.987, "500 K": 1.12, "600 K": 1.21}, "vibrational_entropy_at_300_k_j_per_k_and_mole_of_atoms": 9.24, "zero_point_energy_mev_per_atom": 135.0}, "vibrations": {"method": "Our sums over the same harmonic r²SCAN+rVV10 modes and Allen–Feldman diffusivities of our DFT code, with the cells pooled. A participation ratio is 1 where all atoms share a mode's energy equally.", "known_error": "They weren't checked against measurements. In four cells of various glasses, VASP's wavenumbers agreed within about 5 cm⁻¹ (root mean square). So small a cell describes the lowest band poorly, and overstates a localised mode's participation ratio.", "columns": ["per cent of the modes", "their mean diffusivity in mm²/s", "per cent of the conductivity at 300 K", "their mean participation ratio at Γ", "per cent of the infrared intensity at Γ, by the Born charges of cells 1 and 5"], "by_wavenumber_per_cm": {"0 to 200": [6.9, 1.282, 31.7, 0.33, 1.0], "200 to 400": [22.3, 0.665, 46.4, 0.37, 5.1], "400 to 600": [19.0, 0.367, 16.9, 0.36, 14.9], "600 to 800": [19.2, 0.131, 4.0, 0.22, 41.2], "800 to 1000": [14.3, 0.063, 0.9, 0.11, 25.1], "1000 to 1200": [6.1, 0.016, 0.1, 0.06, 4.2], "1200 to 1400": [4.9, 0.012, 0.0, 0.07, 4.4], "1400 to 1600": [3.2, 0.01, 0.0, 0.05, 2.4], "1600 to 1800": [0.3, 0.0, 0.0, 0.02, 0.5], "1800 to 2000": [0.2, 0.0, 0.0, 0.02, 0.0], "2000 to 2200": [0.3, 0.0, 0.0, 0.01, 0.5], "2200 to 2400": [0.1, 0.0, 0.0, 0.01, 0.0], "2400 to 2600": [0.1, 0.0, 0.0, 0.01, 0.0], "2800 to 3000": [0.9, 0.0, 0.0, 0.01, 0.1], "3000 to 3200": [2.3, 0.001, 0.0, 0.01, 0.7]}}, "run_times": ["r²SCAN+rVV10 relaxation, perturbation theory with a field and Allen–Feldman sums in our DFT code, 2 runs (109 to 110 atoms): 758 to 884 s each on 16 vCPUs (AMD EPYC).", "r²SCAN+rVV10 relaxation, perturbation theory and Allen–Feldman sums in our DFT code, 4 runs (107 to 109 atoms): 513 to 553 s each on 16 vCPUs (AMD EPYC)."]}